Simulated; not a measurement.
{"formula": "CsGeVI6", "space_group": "C2", "property": "magnetocrystalline anisotropy and orbital moments", "method": {"name": "r²SCAN with spin–orbit coupling, in the projected form, by second variation", "program": "dft", "known_error": "On insulators with first-row d³ or high-spin d⁵ ions in our tests, it missed the measured anisotropy by up to 0.35 meV per magnetic atom. On eight of those in the DFT code, second variation missed by up to 0.13 meV, which was half of that crystal's measured value, and gave the wrong sign for one with a tiny anisotropy. r²SCAN has no unique form for spins that can tilt. On 60 random magnets with small cells, in the DFT code but with older PAW data and coarser k-meshes, the spin–orbit part in its multicollinear form, which we trust less, differed from the projected form's by a median of 21%, and had the other sign for 6. In the projected form, second variation came within 10% of self-consistent runs for 56 of the 58 of those that had both."}, "notes": ["These values belong to the calculated collinear order, which may well not be the real one, and another order would have others.", "None of the insulators with first-row d³ or high-spin d⁵ ions that we set against measurement had a measured anisotropy over 0.3 meV per magnetic atom. Where the calculated one was larger, PBE and r²SCAN have differed by as much as a factor of two or three.", "An element's sites are numbered as they come in the structure.", "The remaining notes are on the crystal's structure and ground state.", "The crystal's structure is within 0.1 Å of space group P312.", "In our tests on five chlorides and bromides, the gap in r²SCAN with a U was up to 1.5 eV too narrow.", "With spin–orbit coupling a gap in r²SCAN+U+rVV10 is usually too narrow, so it needn't be nearer the real one than the gap without.", "r²SCAN+U+rVV10 can choose the wrong magnetic order, or give one to a crystal that really has none.", "With a U, an order of the d orbitals can distort a crystal far more than it really does."], "caution": "The crystal's structure or ground state is in some doubt; see the notes after the results.", "values": {"anisotropy_constant_MJ_per_m3": 0.84, "anisotropy_energy_meV_per_magnetic_atom": 2.1, "easy_axis": "[−0.07 0 1]", "direction_is_clear_of_the_known_error": true, "spin_magnetisation_T": 0.06, "orbital_moments_μB": {"spins along [−0.07 0 1]": {"V": -0.087, "I1": 0.022, "I3": 0.025, "I2": 0.023}, "spins along [1 0 0.05]": {"V": -0.071, "I1": 0.02, "I3": 0.024, "I2": 0.014}}}, "structure": {"cell": {"a": 7.359, "b": 12.787, "c": 8.614, "beta": 90.03}, "sites": [["Cs", "2a", 0, 0, 0], ["Ge", "2b", 0, 0.3344, 0.5], ["V", "2b", 0, 0.6675, 0.5], ["I", "4c", 0.1389, 0.509, 0.6891], ["I", "4c", 0.1654, 0.8163, 0.6881], ["I", "4c", 0.1942, 0.1759, 0.6896]], "relaxed_in": "r²SCAN+U+rVV10 (U = 1 eV on V)", "starting_structure": "a calculated one from the Alexandria database"}, "ground_state": {"method": "r²SCAN+U+rVV10", "program": "dft", "energy_above_hull_meV_per_atom": 95, "magnetic_order": "ferromagnetic", "kind_of_order_is_decided_in_this_method": false}, "notes_on_the_results": {"notes": ["Spin–orbit coupling is added to the collinear state by second variation. In r²SCAN the spin moments within atomic spheres are Ge −0.05, V 2.23, I1 −0.05, I3 −0.05, I2 −0.05 μB. This calculation leaves out the U, so its moments and gap differ from the ground state's. Without spin–orbit coupling, and on a rough k-mesh, the gap is about 0.2 eV.", "The easiest direction is [−0.07 0 1]. Spins along [1 0 0.05] cost 2.11 meV per magnetic atom more, and along b, the hardest, 2.16. The barrier between the first two is K = 0.84 MJ/m³, to within about 0.02 from the k-points and their smearing.", "In meV per magnetic atom, the energy along [1 0 0.05] less that along [−0.07 0 1] is made of +2.12 from spin–orbit coupling in second variation and +0.00 from the dipolar fields between the atoms (without a sample's shape). Half the change in each element's spin–orbit energy is Cs −0.03, Ge −0.01, V +0.17, I +1.84. That splits what two elements cause together equally between them, and would add up to the first part if second order were exact.", "Orbital moments are means over a site's atoms, projected on orthogonalised (Löwdin) atomic orbitals, in second variation, and positive where parallel to the atom's spin.", "The anisotropy field 2|K|/M would be 36.5 T and the hardness 17.82, but no field, magnetic hardness or energy product is given as a value where μ₀M is under 0.2 T.", "The dipolar part is summed over the spin density of the run without spin–orbit coupling. It leaves out each atom's field on itself, taking an atom to be all the points that lie nearest to it.", "In its projected form, r²SCAN sees the spin density only along the direction that is being tested, so a tilt of the spins away from that direction has no exchange field.", "The finest k-mesh has 1,215 points, with a smearing of 0.05 eV. The directions are compared by their free energies at that smearing. The PAW data and the cutoff, of 429 eV, are the defaults of the DFT code.", "The anisotropy is for 0 K, and includes the dipolar energy. We haven't tested the orbital moments against measurements. The anisotropy belongs to the distorted crystal, and can be quite different in space group P312, with which the relaxation began.", "The remaining notes are on the crystal's structure and ground state.", "The crystal's relaxation began in space group P312 with 9 atoms in the primitive cell, and didn't keep that symmetry.", "The magnetic order is undecided, since the lowest states are too close to rank with confidence."]}, "run_times": {"this_property": ["r²SCAN single point (9 atoms, 45 k-points, spin-polarised): 37 s on 4 vCPUs (Intel Xeon).", "NumPy and SciPy, dipolar sum over the spin density: 8 s on 4 vCPUs (Intel Xeon).", "r²SCAN single point with force-theorem magnetic anisotropy, continued from the converged state, 2 runs (9 atoms, 45 k-points, spin-polarised): 3.3 min (360-point k-mesh for the non-self-consistent bands) and 7.9 min (1,215-point k-mesh for the non-self-consistent bands) on 4 vCPUs (Intel Xeon).", "Together these used 48 vCPU-minutes."]}}